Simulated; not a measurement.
{"formula": "Ca3Ag8", "space_group": "Im-3m", "property": "orbital make-up of the electronic states", "method": {"name": "r²SCAN, with Löwdin's projections of the states", "program": "our DFT code", "known_error": "In our tests on 61 crystals, our DFT code and VASP agreed within 0.05 eV on a centre and 1 point on a share nine times in ten, but another choice of orbitals often changes a share by 10 to 60% of itself, and typically moves a centre by 0.1 eV, or by 0.3 for an early metal's d and 0.7 for a metal's p."}, "notes": ["Our DFT code projects the states on free atoms' orbitals, made orthogonal by Löwdin's method, and our own script averages over energy, so counts and shares are approximate.", "A shell's centre is the mean energy of the middle 80% of its filled states, over all its element's atoms, and its marks are the means around their 10% and 90% points. Its count includes its share of the bonds, so a formally empty shell has one too.", "Energies are from the Fermi level, and states are counted down to −12 eV. A shell may have gaps between its marks, so its centre is a mean and needn't be a level. Weight in a distant band can pull a mark far out, and the centre too.", "Densities of states are of both spins, and are converged to about 5%, except beside narrow peaks and in dips. Those at the Fermi level are averaged over about 0.1 eV, so beside a steep edge they take in its tail.", "The empty d shell of Ca is projected on for the shares, and not for the counts.", "The d shell of Ca is wide enough to take in part of the neighbours' states, so its weight at the Fermi level can be too high."], "caution": "Some of these results are doubtful; see the notes after them.", "structure": {"cell": {"a": 9.919}, "sites": [["Ca", "12e", 0.2825, 0, 0], ["Ag", "8c", 0.25, 0.25, 0.25], ["Ag", "24h", 0, 0.3393, 0.3393]], "relaxed_in": "r²SCAN", "starting_structure": "a calculated one from the Materials Project"}, "values": {"filled_shells": {"Ag 4d": {"electrons_per_atom": 9.9, "centre_eV": -5.0, "lower_mark_eV": -6.2, "upper_mark_eV": -3.8}}, "states_at_the_fermi_level_per_eV_per_atom": 0.41, "mean_states_per_eV_per_atom_in_ranges_from_the_fermi_level": {"−1.5 to 0 eV": 0.31, "−0.3 to 0 eV": 0.34, "0 to 0.3 eV": 0.41, "0 to 1.5 eV": 0.56}, "shares_at_the_fermi_level_percent": {"Ca 3d": 28, "Ag 4d": 7, "the rest": 65}, "states_at_the_fermi_level_per_eV_per_atom_of_its_element": {"Ca 3d": 0.42, "Ag 4d": 0.039}}, "ground_state": {"method": "r²SCAN", "program": "our DFT code", "energy_above_hull_meV_per_atom": 38, "magnetic_order": "none"}, "notes_on_the_results": {"notes": ["Within 1.5 eV of the Fermi level the density of states, per eV and atom and averaged over about 0.1 eV, is highest (0.81) at +1.05 eV. Within 1.5 eV of the Fermi level it is lowest (0.24) at −1.15 eV.", "The rest of the states lies in shells that aren't named, such as most elements' outer s, or in no orbital, as between the atoms. At the Fermi level it is so large that the named shells are a poor description. Most metals' empty p shells aren't projected on, so their neighbours' counts and shares take in part of that weight."]}, "run_times": {"this_property": ["Our DFT code, r²SCAN single point with density of states, 2 runs (22 atoms, 5×5×5 k-mesh, 10×10×10 k-mesh for the density of states): 41 to 42 s each on 16 vCPUs (AMD EPYC).", "Of these, the runs added for the analysis of the shells (methods run: r²SCAN) used 11 vCPU-minutes.", "Of these, the runs added for the analysis of the Fermi level (methods run: r²SCAN) used 11 vCPU-minutes.", "A calculation may also rest on runs that weren't added for it."]}}